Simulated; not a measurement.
{"formula": "KErO2", "space_group": "R-3m", "property": "elastic stiffness", "method": {"name": "r²SCAN, from the stresses under strains of about 1% with the atoms relaxed, at 0 K", "program": "our DFT code", "known_error": "In our tests of r²SCAN on semiconductors and insulators without moments, the bulk modulus was typically 6% from the measured one (167 crystals), and the shear modulus 4%, mostly too high (57)."}, "notes": ["The constants are the independent ones, in Voigt's notation, with x along a and y in the plane of a and b.", "The first three moduli are a polycrystal's, as Hill's means of Reuss's and Voigt's bounds, and they give the sound speeds and the Debye temperature. The hydrostatic bulk modulus is a single crystal's, in the limit of zero pressure. The minimum conductivity is Cahill's estimate of what vibrations alone would carry in the same solid fully disordered, at high temperature, and isn't the crystal's.", "An elastically stable crystal can still have unstable vibrations.", "With 4f held in the core, any softening from those electrons' order or their response to a strain is left out. In our tests on 19 such crystals of trivalent lanthanides, eight of them elements, the bulk modulus was typically 4% from the measured one.", "The remaining notes are on the crystal's structure and ground state.", "Er is calculated as trivalent, with its 4f electrons held in the core, so their moment and levels are left out. Its PAW file is pslibrary's, regenerated with an added f projector that was set by agreement with VASP.", "The gap in r²SCAN is usually too narrow, but the 4f levels that are left out, above all Pr's and Tb's, can really lie inside a wide gap, and make the real one narrower still."], "caution": "The crystal's structure or ground state is in some doubt; see the notes after the results.", "structure": {"cell": {"a": 3.409, "c": 18.545}, "sites": [["K", "3a", 0, 0, 0], ["Er", "3b", 0, 0, 0.5], ["O", "6c", 0, 0, 0.2282]], "relaxed_in": "r²SCAN", "starting_structure": "a calculated one from the Materials Project"}, "values": {"bulk_modulus_GPa": 94.5, "shear_modulus_GPa": 58.7, "young_modulus_GPa": 146, "poisson_ratio": 0.24, "elastically_stable": true, "elastic_constants_GPa": {"C11": 218, "C12": 58.4, "C13": 38.5, "C33": 158, "C44": 39.4, "C14": 6.2}, "density_g_per_cm3": 6.36, "hydrostatic_bulk_modulus_GPa": 92.9, "bulk_modulus_bounds_GPa": [92.9, 96.2], "shear_modulus_bounds_GPa": [55.1, 62.4], "universal_anisotropy_index": 0.7, "bulk_over_shear_modulus": 1.61, "young_moduli_along_x_y_z_GPa": [196, 196, 147], "linear_compressibilities_along_x_y_z_per_TPa": [2.93, 2.93, 4.89], "longitudinal_sound_speed_km_per_s": 5.21, "transverse_sound_speed_km_per_s": 3.04, "mean_sound_speed_km_per_s": 3.37, "debye_temperature_K": 402, "minimum_lattice_thermal_conductivity_W_per_m_K": 1.0}, "measured": ["Measured: density 6.25 g/cm³ (α-NaFeO2 type, X-ray density)."], "ground_state": {"method": "r²SCAN", "program": "our DFT code", "energy_above_hull_meV_per_atom": 0, "magnetic_order_without_4f_moments": "none"}, "notes_on_the_results": {"notes": ["The remaining notes are on the crystal's structure and ground state.", "Learned potentials relaxed some other structures of this formula and put them higher, and DFT didn't calculate them, so one may still be lower."]}, "run_times": {"this_property": ["Our DFT code, r²SCAN relaxation in a fixed cell for the elastic constants, 5 runs (4 atoms, 338 k-points): from 8 s (2 steps) to 20 s (3 steps) on 4 vCPUs (AMD EPYC), summing to 87 s."]}}